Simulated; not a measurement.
{"formula": "K2PtCl6", "space_group": "Fm-3m", "property": "point defect", "of": {"defect": "interstitial Pt"}, "method": {"name": "HSE06 supercell at one k-point, with the atoms held where r²SCAN+rVV10 left them after a search in PBEsol, and corrected for its size", "program": "VASP 6.6.1, with our DFT code for the band gap and the permittivities, and pydefect 0.10.1 for the correction"}, "notes": ["Charges from +4 to −2 were calculated, in a supercell of 54 atoms whose images lie 11.8 Å apart. There, at one mean-value k-point, away from Γ, VASP relaxed 15 defect structures with PBEsol, and then, with r²SCAN+rVV10, the best at each charge that the defect held. A relaxation stops, often at its first step in the second functional, once it is predicted to gain under 4 meV more in the first or 8 meV in the second, and that gain is counted. One that runs out of steps may have up to 50 meV left. The size correction (after Kumagai and Oba) uses a static permittivity of 6.7.", "Each charge's spin was chosen at a k-point that splits degenerate levels, and in PBEsol unless another came close there, so a higher one may be the true one. Only its likeliest places were calculated, so a lower one may have been missed. Only the nearest neighbours are listed, so longer bonds may be left out.", "The remaining notes are on the crystal's structure and ground state.", "In our tests on compounds of Rh, Ir, Pd, Pt or Au with oxygen or a halogen, the gap in r²SCAN+rVV10 was typically 30 to 50% narrower than HSE06's, which may itself be too wide.", "With spin–orbit coupling a gap in r²SCAN+rVV10 is usually too narrow, so it needn't be nearer the real one than the gap without."], "caution": "Some of these results are doubtful; see the notes after them.", "values": {"host_band_gap_eV": 3.07, "stable_charges": [4, 2, 1, 0, -1, -2], "transition_levels": [{"charges": "+4/+2", "above_valence_band_eV": 0.27, "below_conduction_band_eV": 2.8}, {"charges": "+2/+1", "above_valence_band_eV": 1.77, "below_conduction_band_eV": 1.29}, {"charges": "+1/0", "above_valence_band_eV": 2.5, "below_conduction_band_eV": 0.57}, {"charges": "0/-1", "above_valence_band_eV": 2.58, "below_conduction_band_eV": 0.48}, {"charges": "-1/-2", "above_valence_band_eV": 2.85, "below_conduction_band_eV": 0.22}]}, "structure": {"cell": {"a": 9.661}, "sites": [["K", "8c", 0.25, 0.25, 0.25], ["Pt", "4a", 0, 0, 0], ["Cl", "24e", 0.2407, 0, 0]], "relaxed_in": "r²SCAN+rVV10", "starting_structure": "a measured one from the Crystallography Open Database"}, "ground_state": {"method": "r²SCAN+rVV10", "program": "our DFT code", "energy_above_hull_meV_per_atom": 0, "magnetic_order": "none"}, "notes_on_the_results": {"notes": ["VASP then ran HSE06 on seven of the defect's structures and on the perfect cell, with the atoms held. Those are the states that were stable in r²SCAN or might become so, with any other spin that lay lowest in PBEsol but that neither of the two could hold, and the hybrid hasn't tested any other charge. The valence-band top is the perfect cell's highest level, moved by r²SCAN's step from its k-point to the true top, and the gap of 3.1 eV is HSE06's by our DFT code. These values leave out spin–orbit coupling, which narrows the ground state's gap by 0.13 eV.", "As the Fermi level rises through the gap, the defect's charge goes from +4 to +2, then +1, then 0, then −1, then −2. (+4/+2) lies 0.27 eV above the valence-band top and 2.80 eV below the conduction-band bottom. It takes more than one electron at once (negative U), and there the charge +3 lies 0.19 eV higher. (+2/+1) lies 1.77 eV above the valence-band top and 1.29 eV below the conduction-band bottom. (+1/0) lies 2.50 eV above the valence-band top and 0.57 eV below the conduction-band bottom. (0/−1) lies 2.58 eV above the valence-band top and 0.48 eV below the conduction-band bottom. (−1/−2) lies 2.85 eV above the valence-band top and 0.22 eV below the conduction-band bottom.", "Counting from the valence-band top, the study from r²SCAN+rVV10's energies, in the same gap, has (+4/+2) at 0.46 eV; (+2/+1) at 1.53 eV; (+1/0) at 1.96 eV; (0/−1) at 2.37 eV; (−1/−2) at 2.65 eV. Not all of that study's levels are settled.", "At a charge of +4, it has 6 Cl at 2.38 Å, and 6 Cl atoms have moved 0.7 to 0.8 Å off their sites. At a charge of +2, it has 4 Cl at 2.31 Å, and 2 K atoms have moved 0.7 to 0.8 Å away from it. At a charge of +1, with one unpaired electron and 64% of the atoms' spin on two Pt, it has 4 Cl at 2.30 Å, and 2 K atoms have moved 0.7 Å away from it. At a charge of 0, it has 6 Cl at 2.45 Å. At a charge of −1, with one unpaired electron, it has 6 Cl at 2.44 Å.", "At a charge of +2 at least one starting structure didn't settle, or rearranged the whole cell, and is left out. Where Pt has a partly filled d or f shell, its levels are less sure, since its structures and spins come from semilocal functionals, and a hybrid too can misplace such a shell. This method has missed carriers that trap themselves on low-spin Co in its oxides, so it may miss one on Pt here, and a level near a band edge may in truth be deeper. That near the valence-band top, and at so high a charge, (+4/+2) may not lie in the gap at all, given the error of the correction for the cell's size. That near the conduction-band bottom, and at so high a charge, (−1/−2) may not lie in the gap at all, given the error of the correction for the cell's size.", "The charge 0 is stable by only 0.04 eV, which is within this method's error, so it may not be stable at all. In such a compound of Pt, HSE06's gap may be too wide as well as too narrow, and the levels' depths err with it.", "The remaining notes are on the crystal's structure and ground state.", "An estimate puts this formula's other structure higher. It rests on a stored DFT result in our DFT code's r²SCAN, shifted by a fit to the scale of our DFT code's r²SCAN+rVV10. Only the shift depends on a structure that a learned potential relaxed."], "on_the_method": {"known_error": "This sort of defect wasn't checked systematically, but donors' levels deeper than 0.1 eV were 0.3 eV from measured ones on average, and anion vacancies' 0.5 eV."}}, "run_times": {"this_property": ["Our DFT code, r²SCAN single point, 2 runs (9 atoms): 4 s (4×4×4 k-mesh) and 6 s (6×6×6 k-mesh) on 4 vCPUs (AMD EPYC).", "Our DFT code, r²SCAN single point with band energies, 2 runs (9 atoms, 4×4×4 k-mesh): 5 s (bands at 20 k-points) and 6 s (bands at 3 k-points) on 4 vCPUs (AMD EPYC).", "Our DFT code, HSE06 single point (9 atoms, 4×4×4 k-mesh): 14 s on 16 vCPUs (Intel Xeon).", "Our DFT code, r²SCAN single point with band energies (9 atoms, 5×5×5 k-mesh, bands at 4 k-points): 5 s on 4 vCPUs (Intel Xeon).", "Our DFT code, r²SCAN DFPT Γ-point phonons, permittivity and Born charges with their ground state (9 atoms, 4×4×4 k-mesh, further k-points of its own for the field's response): 19 s on 16 vCPUs (Intel Xeon).", "pydefect, finite-size charge corrections, 25 runs: 1 to 4 s each on 4 vCPUs, summing to 64 s.", "Its runs, timed or not, include those on the perfect crystal, and the semilocal search for the defect's structures."]}}